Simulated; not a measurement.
{"formula": "Sc5Ge3", "space_group": "P6_3/mcm", "property": "dilute substitutional solute", "of": {"solute": "Si"}, "method": {"name": "r²SCAN supercell, relaxed in a fixed cell and corrected for its strain", "program": "dft", "known_error": "In pure non-magnetic metals, plain r²SCAN missed 22 measured heats of solution by 0.13 eV on average and up to 0.5, 32 changes of volume by 0.6 Å³ and up to 3.8, with transition metals' the worst, and 18 bindings with a vacancy by 0.07 eV and up to 0.2, and all three heats at saturation were 0.3 to 0.7 eV too high; no compound was checked."}, "notes": ["One atom of Si took the place of one of Ge or Sc in a supercell of 48 atoms that repeats every 9.9 Å, and the atoms were relaxed in the fixed cell. Each of three unlike sites was calculated.", "No site between the atoms was calculated. Each relaxation kept its starting symmetry, so a lower form with less would have been missed. Zero-point motion and the entropy of vibrations are left out.", "An element's sites are numbered in the order in which the structure lists them."], "structure": {"cell": {"a": 7.936, "c": 5.902}, "sites": [["Sc", "4d", "1/3", "2/3", 0], ["Sc", "6g", 0.2412, 0, 0.25], ["Ge", "6g", 0.607, 0, 0.25]], "relaxed_in": "r²SCAN", "starting_structure": "a calculated one from the Materials Project"}, "values": {"replaces": "Ge", "heat_of_solution_from_its_element_eV": -2.16, "chemical_potential_of_the_replaced_atom_for_that_heat_from_its_element_eV": -2.45, "heat_of_solution_at_saturation_eV": 0.0, "change_of_volume_Å3_per_solute_atom": -1.2}, "ground_state": {"method": "r²SCAN", "program": "dft", "energy_above_hull_meV_per_atom": 0, "magnetic_order": "none"}, "notes_on_the_results": {"notes": ["Its heat of solution on Ge is −2.16 eV, counted from Si (space group Fd-3m), so dissolving it gives off heat. That is for the growth of the host that favours the solute most, with a chemical potential, counted from the element at 0 K, of −2.45 eV for Ge, in equilibrium with elemental Sc. It would be 1.55 eV on Sc1 and 1.64 eV on Sc2, in the growth that favours each. So those differences aren't site preferences. In a growth in which the host is poorest in Ge, the Si prefers the site of Ge to that of Sc1 by 4.57 eV. In a growth in which the host is poorest in Sc, the Si prefers the site of Ge to that of Sc1 by 2.29 eV. At saturation the heat on Ge is 0.00 eV, with chemical potentials, counted from the elements at 0 K, of −1.11 eV for Si and −1.40 eV for Ge, in equilibrium with solid Sc₁₀Ge₃Si₃ (structure by analogy). That heat depends on how stable solid Sc₁₀Ge₃Si₃ really is, for which only a predicted structure was used. With little or no cost even then, it may dissolve far beyond the dilute limit, or form a compound that isn't listed.", "Relaxing moves the nearest atoms: 9 Sc by 0.01 Å inwards on average. By the cell's stress and the host's bulk modulus, each atom of Si would shrink the crystal by 1.2 Å³, or 6% of a mean atom's volume. No moment was put on the solute."]}, "run_times": {"this_property": ["Choice of a supercell: 2 s on 16 vCPUs (AMD EPYC).", "r²SCAN single point (16 atoms, 525 k-points): 5 s on one H100 GPU.", "r²SCAN single point, 8 runs: from 82 s (48 atoms, 3×3×3 k-mesh, spin-polarised) to 3.6 min (48 atoms, 175 k-points) on 16 vCPUs, summing to 18 min.", "r²SCAN relaxation in a fixed cell, 6 runs (48 atoms, 3×3×3 k-mesh): from 43 s (3 steps) to 2.1 min (10 steps) on 16 vCPUs, summing to 7.3 min.", "Together these used 6.8 vCPU-hours and 5 s of an H100.", "Its runs, timed or not, include those on the perfect crystal, but not any shared ones behind its elements' energies and its competing phases."]}}